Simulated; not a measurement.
{"series": "Au between the atoms in different crystals, at a charge of +1, as a scatterer of heat", "what_changes": "the host, in order of its own conductivity", "about": "These values are gathered from the members' own records, and the series may have further members that aren't given here. A pair of members is compared in the methods that have both. The methods disagree on it if two put it in opposite orders, each by more than any stated margin, and it's otherwise too close to tell if one is within that margin. Signs are counted likewise. A percentage is null where the mean size is within the margin. Agreement between methods doesn't show that they're right.", "quantities": [{"quantity": "the thermal resistivity that 1e20 defects per cm³ add at 300 K, in m K/kW", "methods_and_checks": ["Each value is from VASP's force constants in that method, our T-matrix for one defect, and phono3py's Boltzmann equation, with our own sum over the three lowest branches. HSE06 and PBEsol take part of their force constants from r²SCAN, so the three aren't independent. Scattering by free carriers is left out, and for dopants that give them the measured added resistivity is typically four times r²SCAN's. For other impurities r²SCAN's is typically off by a factor of 1.6, either way. Both missed our pass mark of 1.5. Defects nearly always lower the conductivity, so the tally of signs says little here."], "members": [{"member": "GaAs", "note": "It's rough in HSE06 and PBEsol, for a reason that its own record gives.", "r²SCAN": 32.8, "HSE06": 32.8, "PBEsol": 37.6}, {"member": "Ge", "note": "It's rough in every method, for a reason that its own record gives.", "r²SCAN": 25.5, "HSE06": 24.1, "PBEsol": 30.4}, {"member": "InP", "note": "It's rough in HSE06 and PBEsol, for a reason that its own record gives.", "r²SCAN": 47.8, "HSE06": 47.4, "PBEsol": 54.4}, {"member": "ordered SiGe", "note": "It's rough in every method, for a reason that its own record gives.", "r²SCAN": 25.8, "HSE06": 23.5, "PBEsol": 25.7}, {"member": "Si", "note": "It's rough in every method, for a reason that its own record gives.", "r²SCAN": 17.0, "HSE06": 16.5, "PBEsol": 17.6}, {"member": "β-Si3N4", "note": "Our conductivity of pure β-Si3N4 is 1.5 to 2 times the measured one.", "r²SCAN": 3.57, "HSE06": 3.55, "PBEsol": 4.05}, {"member": "AlN", "note": "It's rough in every method, for a reason that its own record gives.", "r²SCAN": 9.35, "HSE06": 9.24, "PBEsol": 10.1}, {"member": "4H-SiC", "note": "It's rough in r²SCAN, for a reason that its own record gives.", "r²SCAN": 8.39}, {"member": "3C-SiC", "r²SCAN": 6.62, "HSE06": 6.5, "PBEsol": 7.08}], "agreement": {"all methods": {"on_each_member's_sign": {"agree": 8, "disagree": 0}, "on_each_pair's_order": {"agree": 27, "disagree": 1}}, "HSE06 against r²SCAN": {"on_each_member's_sign": {"agree": 8, "disagree": 0}, "on_each_pair's_order": {"agree": 27, "disagree": 1}, "mean_difference": -0.606, "mean_absolute_difference_as_percent_of_the_mean_size": 2.9, "mean_absolute_difference_in_changes_between_members_as_percent_of_their_mean_size": 4.9}, "PBEsol against r²SCAN": {"on_each_member's_sign": {"agree": 8, "disagree": 0}, "on_each_pair's_order": {"agree": 27, "disagree": 1}, "mean_difference": 2.31, "mean_absolute_difference_as_percent_of_the_mean_size": 11.1, "mean_absolute_difference_in_changes_between_members_as_percent_of_their_mean_size": 16.5}}}, {"quantity": "the fall in the conductivity, as a mean over directions, at 300 K with 1e20 defects per cm³, in per cent", "methods_and_checks": ["Each value is from VASP's force constants in that method, our T-matrix for one defect, and phono3py's Boltzmann equation, with our own sum over the three lowest branches. HSE06 and PBEsol take part of their force constants from r²SCAN, so the three aren't independent. Scattering by free carriers is left out, and for dopants that give them the measured added resistivity is typically four times r²SCAN's. For other impurities r²SCAN's is typically off by a factor of 1.6, either way. Both missed our pass mark of 1.5. Defects nearly always lower the conductivity, so the tally of signs says little here."], "members": [{"member": "GaAs", "note": "It's rough in HSE06 and PBEsol, for a reason that its own record gives.", "r²SCAN": 58.6, "HSE06": 60.6, "PBEsol": 58.1}, {"member": "Ge", "note": "It's rough in every method, for a reason that its own record gives.", "r²SCAN": 59.6, "HSE06": 60.6, "PBEsol": 59.5}, {"member": "InP", "note": "It's rough in HSE06 and PBEsol, for a reason that its own record gives.", "r²SCAN": 75.2, "HSE06": 76.9, "PBEsol": 74.0}, {"member": "ordered SiGe", "note": "It's rough in every method, for a reason that its own record gives.", "r²SCAN": 76.8, "HSE06": 75.8, "PBEsol": 73.4}, {"member": "Si", "note": "It's rough in every method, for a reason that its own record gives.", "r²SCAN": 73.0, "HSE06": 73.4, "PBEsol": 69.2}, {"member": "β-Si3N4", "note": "Our conductivity of pure β-Si3N4 is 1.5 to 2 times the measured one.", "r²SCAN": 42.6, "HSE06": 42.4, "PBEsol": 40.0}, {"member": "AlN", "note": "It's rough in every method, for a reason that its own record gives.", "r²SCAN": 76.0, "HSE06": 75.5, "PBEsol": 75.6}, {"member": "4H-SiC", "note": "It's rough in r²SCAN, for a reason that its own record gives.", "r²SCAN": 77.6}, {"member": "3C-SiC", "r²SCAN": 76.0, "HSE06": 77.1, "PBEsol": 76.6}], "agreement": {"margin": 1.0, "all methods": {"on_each_member's_sign": {"agree": 8, "disagree": 0}, "on_each_pair's_order": {"agree": 21, "disagree": 2, "too_close_to_tell": 5}}, "HSE06 against r²SCAN": {"on_each_member's_sign": {"agree": 8, "disagree": 0}, "on_each_pair's_order": {"agree": 21, "disagree": 1, "too_close_to_tell": 6}, "mean_difference": 0.562, "mean_absolute_difference_as_percent_of_the_mean_size": 1.5, "mean_absolute_difference_in_changes_between_members_as_percent_of_their_mean_size": 9.7}, "PBEsol against r²SCAN": {"on_each_member's_sign": {"agree": 8, "disagree": 0}, "on_each_pair's_order": {"agree": 21, "disagree": 0, "too_close_to_tell": 7}, "mean_difference": -1.43, "mean_absolute_difference_as_percent_of_the_mean_size": 2.3, "mean_absolute_difference_in_changes_between_members_as_percent_of_their_mean_size": 14.5}}}]}